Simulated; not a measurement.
{"material": "amorphous Al₀.₉Zn₀.₁O₁.₄₅ on monolayer WS₂", "family": "amorphous insulators on monolayer channels", "design": {"channel": "WS2", "host": "Al", "guest": "Zn", "share": 0.1, "nitrogen": 0}, "what": "one cell of amorphous Al₀.₉Zn₀.₁O₁.₄₅", "formula": "Al46Zn5O74", "method": "Quenched from the melt with the learned potential PET-MAD, which also gave the vibrations, and relaxed with its cell in r²SCAN (our DFT code). The gap with vibrations is from one snapshot, so its difference from the gap at rest is noisy. A gap is at Γ. It passes over one filled level for every 20 anions, and up to as many empty ones that are spread over fewer than ten atoms. Our DFT code is version 0.2.0, and VASP is version 6.6.1, in our patched build r10. PET-MAD gives forces in two ways, as the gradient of its energy and by a quicker direct prediction, which needn't agree with it. This cell was quenched with the gradient, and the glasses in the method's own check against measurements with the direct forces. The optical permittivity is from r²SCAN in VASP.", "check_against_measurements": {"summary": "This method failed its check, against 20 barriers for holes by photoemission on MoS₂ and WS₂ of one or more layers. A change of insulator was 1.31 eV off (root mean square), where 0.5 was allowed and predicting no change gives 1.28. The values were 1.0 eV off, and the worst, one each of TiO₂ and ZnO, 2.5 eV. Three changes of channel on silica were 0.95 eV off, against 0.57. Six conduction edges by internal photoemission were from 0.4 eV too low to 1.4 eV too high. These figures are from before hydrogen was tethered to the anions in the melt. The channel's gap, which the barrier for electrons subtracts, is unchecked, as are the density, the permittivity and the bonds.", "properties": {}}, "caveats": ["By our own rule, a cell is partly crystallised if its cations' strongest Bragg peak is over half a perfect crystal's. Glassy ones have 0.15 to 0.4 of it, and some lie between.", "The hybrid's gaps of these glasses can miss those of real films by about 2 eV either way. Silica's is 9.9 eV against a measured 8.9 (Afanas'ev and Stesmans, 2000)."], "quench_ps": 14.4, "partly_crystallised": false, "density_g_cm3": 3.226, "optical_permittivity_zz": 2.782, "gap_ev": {"r2scan": 4.113, "hse06": 5.257, "dielectric_dependent_pbe0": 7.114, "dielectric_dependent_pbe0_with_vibrations": 6.958}, "cations": {"Al": {"anions_around": 4.435, "median_bond_angstrom": 1.801}, "Zn": {"anions_around": 4.0, "median_bond_angstrom": 1.993}}, "largest_force_left_ev_angstrom": 0.022, "structure_from_learned_potential": {"lattice_angstrom": [[11.251, 0.0, 0.0], [0.0, 11.251, 0.0], [0.0, 0.0, 11.251]], "sites_fractional": [["Al", 0.5949, 0.0479, 0.7257], ["O", 0.2201, 0.0735, 0.6331], ["O", 0.8275, 0.589, 0.2424], ["O", 0.7816, 0.0769, 0.4169], ["Al", 0.2093, 0.3414, 0.8501], ["Al", 0.0751, 0.7348, 0.7175], ["O", 0.1614, 0.8646, 0.7236], ["Al", 0.4341, 0.9809, 0.343], ["Al", 0.7361, 0.4263, 0.4993], ["Al", 0.8144, 0.1224, 0.5725], ["Al", 0.2365, 0.5612, 0.3586], ["O", 0.6944, 0.9641, 0.0975], ["O", 0.7472, 0.4573, 0.666], ["O", 0.5837, 0.4763, 0.5207], ["O", 0.975, 0.4465, 0.9116], ["Al", 0.301, 0.5841, 0.7824], ["Al", 0.7129, 0.4847, 0.235], ["O", 0.1231, 0.3605, 0.7101], ["Al", 0.0977, 0.8132, 0.3624], ["Al", 0.1246, 0.7487, 0.0171], ["O", 0.2736, 0.7744, 0.0565], ["Al", 0.8239, 0.5969, 0.632], ["O", 0.9442, 0.2555, 0.3055], ["O", 0.4152, 0.8435, 0.2725], ["O", 0.0784, 0.9382, 0.469], ["O", 0.7198, 0.8146, 0.2846], ["O", 0.458, 0.1059, 0.6709], ["Zn", 0.9343, 0.597, 0.8504], ["O", 0.5602, 0.7139, 0.4955], ["O", 0.0979, 0.4825, 0.3101], ["Zn", 0.5221, 0.3892, 0.915], ["O", 0.573, 0.5497, 0.2707], ["O", 0.3112, 0.5967, 0.2158], ["Al", 0.9948, 0.2885, 0.6421], ["O", 0.5661, 0.3285, 0.7054], ["O", 0.7542, 0.1778, 0.2093], ["O", 0.5147, 0.0779, 0.2613], ["O", 0.7045, 0.1477, 0.6868], ["O", 0.5002, 0.9655, 0.4817], ["Al", 0.8539, 0.4614, 0.0163], ["Al", 0.3094, 0.85, 0.7674], ["O", 0.9902, 0.1465, 0.5701], ["O", 0.9662, 0.4446, 0.1262], ["Al", 0.5307, 0.8409, 0.5682], ["Al", 0.6727, 0.6489, 0.8659], ["Al", 0.6373, 0.915, 0.9593], ["Zn", 0.574, 0.8112, 0.1866], ["Al", 0.9922, 0.5708, 0.2213], ["Al", 0.4328, 0.7639, 0.9836], ["Al", 0.6293, 0.0859, 0.165], ["O", 0.2185, 0.7186, 0.3738], ["O", 0.1612, 0.8854, 0.2382], ["O", 0.3609, 0.3077, 0.8183], ["O", 0.3353, 0.1592, 0.0613], ["O", 0.5795, 0.037, 0.8773], ["O", 0.9939, 0.3969, 0.5265], ["Al", 0.7807, 0.855, 0.7161], ["O", 0.8003, 0.8856, 0.8729], ["O", 0.7289, 0.3807, 0.3468], ["Al", 0.0969, 0.4946, 0.621], ["Al", 0.0558, 0.9676, 0.1615], ["O", 0.482, 0.9035, 0.0377], ["O", 0.1539, 0.1789, 0.8701], ["O", 0.5731, 0.2045, 0.0762], ["O", 0.3556, 0.7209, 0.8431], ["Al", 0.8278, 0.7053, 0.3552], ["Al", 0.0512, 0.3473, 0.3846], ["O", 0.0262, 0.8731, 0.043], ["Al", 0.5316, 0.5858, 0.4204], ["Al", 0.2903, 0.7626, 0.222], ["O", 0.7469, 0.6943, 0.7274], ["O", 0.4997, 0.6695, 0.0878], ["O", 0.5915, 0.7728, 0.9053], ["O", 0.1737, 0.3393, 0.0184], ["Al", 0.3484, 0.4548, 0.5415], ["O", 0.7302, 0.4095, 0.1004], ["Al", 0.3159, 0.2282, 0.4045], ["O", 0.7897, 0.274, 0.5185], ["Al", 0.8051, 0.9449, 0.328], ["Al", 0.9208, 0.1626, 0.1729], ["O", 0.3686, 0.2979, 0.543], ["Al", 0.7912, 0.2331, 0.3592], ["Zn", 0.9536, 0.1728, 0.8788], ["O", 0.0355, 0.7406, 0.8752], ["O", 0.5712, 0.5382, 0.8279], ["Al", 0.1652, 0.0338, 0.7843], ["O", 0.1828, 0.6254, 0.6852], ["Al", 0.0924, 0.4711, 0.0184], ["Al", 0.1861, 0.1872, 0.0297], ["O", 0.4006, 0.5148, 0.6762], ["Al", 0.4317, 0.2602, 0.139], ["O", 0.8698, 0.2052, 0.0254], ["Al", 0.1265, 0.093, 0.5052], ["O", 0.2189, 0.5036, 0.8873], ["O", 0.6922, 0.3181, 0.8967], ["O", 0.8654, 0.844, 0.4357], ["O", 0.2982, 0.9787, 0.8556], ["Al", 0.9473, 0.9032, 0.5511], ["O", 0.4535, 0.4088, 0.0778], ["O", 0.9417, 0.7931, 0.6591], ["Al", 0.4494, 0.5433, 0.1616], ["O", 0.2014, 0.485, 0.5047], ["O", 0.8873, 0.2679, 0.7508], ["O", 0.989, 0.7104, 0.3123], ["O", 0.8001, 0.591, 0.4779], ["Al", 0.7178, 0.2629, 0.0415], ["O", 0.0773, 0.1172, 0.1188], ["O", 0.0829, 0.6192, 0.089], ["O", 0.3161, 0.0674, 0.425], ["Al", 0.429, 0.2579, 0.6882], ["O", 0.0139, 0.0118, 0.8357], ["O", 0.3862, 0.5349, 0.4161], ["Al", 0.5658, 0.4834, 0.6803], ["O", 0.9712, 0.5774, 0.6811], ["Zn", 0.4195, 0.0461, 0.9614], ["O", 0.8439, 0.9801, 0.6335], ["O", 0.1573, 0.2298, 0.4203], ["Al", 0.7268, 0.298, 0.7439], ["O", 0.3889, 0.8697, 0.6384], ["Al", 0.3684, 0.0176, 0.5746], ["Al", 0.9529, 0.8877, 0.9038], ["O", 0.9215, 0.0048, 0.2333], ["O", 0.3716, 0.2888, 0.2786], ["O", 0.7935, 0.5936, 0.9495], ["O", 0.6317, 0.9008, 0.6742]]}, "structure_after_r2scan": {"lattice_angstrom": [[11.062, -0.069, 0.134], [-0.069, 11.188, -0.282], [0.134, -0.282, 11.454]], "sites_fractional": [["Al", 0.5859, 0.0555, 0.7339], ["O", 0.215, 0.0724, 0.6343], ["O", 0.8266, 0.5815, 0.2444], ["O", 0.7855, 0.072, 0.4301], ["Al", 0.2083, 0.3436, 0.8465], ["Al", 0.0755, 0.7249, 0.7129], ["O", 0.1542, 0.8622, 0.7228], ["Al", 0.4326, 0.9762, 0.347], ["Al", 0.7425, 0.4325, 0.5041], ["Al", 0.8196, 0.1134, 0.5802], ["Al", 0.2416, 0.5618, 0.3585], ["O", 0.6765, 0.9589, 0.1069], ["O", 0.7491, 0.474, 0.6638], ["O", 0.5832, 0.4811, 0.5179], ["O", 0.9715, 0.4405, 0.9191], ["Al", 0.3038, 0.5838, 0.7796], ["Al", 0.7156, 0.4697, 0.241], ["O", 0.1288, 0.3578, 0.7061], ["Al", 0.0994, 0.8156, 0.3582], ["Al", 0.1218, 0.7461, 0.0137], ["O", 0.2729, 0.7631, 0.0567], ["Al", 0.8451, 0.6191, 0.6261], ["O", 0.9463, 0.2545, 0.3093], ["O", 0.42, 0.84, 0.268], ["O", 0.0772, 0.9363, 0.4681], ["O", 0.7257, 0.8114, 0.2794], ["O", 0.4533, 0.11, 0.6732], ["Zn", 0.9329, 0.5831, 0.8498], ["O", 0.5791, 0.7212, 0.4909], ["O", 0.099, 0.4827, 0.3126], ["Zn", 0.5109, 0.3939, 0.9064], ["O", 0.5764, 0.5449, 0.2686], ["O", 0.315, 0.5914, 0.215], ["Al", 0.9944, 0.2893, 0.6419], ["O", 0.5719, 0.3316, 0.69], ["O", 0.7539, 0.1636, 0.232], ["O", 0.5064, 0.0838, 0.2753], ["O", 0.7064, 0.142, 0.6906], ["O", 0.4979, 0.9647, 0.4825], ["Al", 0.8536, 0.4696, 0.0276], ["Al", 0.3048, 0.8492, 0.7649], ["O", 0.9891, 0.1434, 0.5729], ["O", 0.9684, 0.4401, 0.1286], ["Al", 0.5299, 0.8443, 0.5659], ["Al", 0.6767, 0.6505, 0.8683], ["Al", 0.6256, 0.922, 0.9647], ["Zn", 0.5838, 0.8099, 0.1835], ["Al", 0.9944, 0.5672, 0.2261], ["Al", 0.4301, 0.7625, 0.9822], ["Al", 0.6238, 0.09, 0.1785], ["O", 0.2198, 0.7209, 0.3679], ["O", 0.1633, 0.8874, 0.2367], ["O", 0.3646, 0.3157, 0.8133], ["O", 0.3296, 0.1667, 0.0583], ["O", 0.5795, 0.0454, 0.883], ["O", 0.9982, 0.3932, 0.5286], ["Al", 0.7618, 0.8666, 0.7333], ["O", 0.7956, 0.8973, 0.8835], ["O", 0.7332, 0.376, 0.3548], ["Al", 0.1069, 0.4881, 0.6181], ["Al", 0.0613, 0.9719, 0.1625], ["O", 0.4667, 0.9095, 0.0275], ["O", 0.1498, 0.1845, 0.8671], ["O", 0.5733, 0.2035, 0.0888], ["O", 0.3545, 0.7251, 0.8401], ["Al", 0.8262, 0.7049, 0.3549], ["Al", 0.0576, 0.3459, 0.386], ["O", 0.0316, 0.8769, 0.0408], ["Al", 0.5418, 0.5902, 0.4187], ["Al", 0.2921, 0.7571, 0.2181], ["O", 0.758, 0.7052, 0.7348], ["O", 0.5026, 0.6729, 0.0849], ["O", 0.592, 0.7753, 0.9059], ["O", 0.18, 0.3466, 0.0147], ["Al", 0.3629, 0.4575, 0.5322], ["O", 0.7292, 0.4026, 0.1], ["Al", 0.3202, 0.224, 0.3999], ["O", 0.7876, 0.2754, 0.5309], ["Al", 0.8078, 0.9443, 0.3305], ["Al", 0.9119, 0.1611, 0.1751], ["O", 0.3768, 0.2977, 0.5349], ["Al", 0.7942, 0.2274, 0.3741], ["Zn", 0.9434, 0.1762, 0.8781], ["O", 0.0295, 0.7395, 0.8709], ["O", 0.5699, 0.5414, 0.8266], ["Al", 0.1593, 0.0348, 0.7814], ["O", 0.1923, 0.6221, 0.6805], ["Al", 0.0923, 0.473, 0.019], ["Al", 0.1802, 0.1937, 0.0243], ["O", 0.405, 0.513, 0.6726], ["Al", 0.427, 0.2678, 0.137], ["O", 0.8533, 0.1933, 0.0281], ["Al", 0.1297, 0.0903, 0.5038], ["O", 0.2153, 0.5088, 0.8835], ["O", 0.6775, 0.3147, 0.8866], ["O", 0.8579, 0.8456, 0.4355], ["O", 0.292, 0.9832, 0.8501], ["Al", 0.9478, 0.8882, 0.5499], ["O", 0.4561, 0.4099, 0.0732], ["O", 0.959, 0.7548, 0.6167], ["Al", 0.4572, 0.5463, 0.1584], ["O", 0.2098, 0.4751, 0.4974], ["O", 0.8866, 0.2723, 0.7527], ["O", 0.9891, 0.7104, 0.3112], ["O", 0.8078, 0.5921, 0.4773], ["Al", 0.7064, 0.2621, 0.023], ["O", 0.0725, 0.1214, 0.1147], ["O", 0.0763, 0.6219, 0.0888], ["O", 0.3101, 0.0628, 0.4299], ["Al", 0.4298, 0.2648, 0.6787], ["O", 0.0088, 0.0132, 0.8403], ["O", 0.3912, 0.5523, 0.4193], ["Al", 0.5739, 0.4887, 0.6773], ["O", 0.9787, 0.5646, 0.6899], ["Zn", 0.4103, 0.0491, 0.9587], ["O", 0.851, 0.9657, 0.6456], ["O", 0.1587, 0.2249, 0.4198], ["Al", 0.7262, 0.3005, 0.7346], ["O", 0.3837, 0.8683, 0.635], ["Al", 0.3639, 0.0166, 0.5768], ["Al", 0.9517, 0.8901, 0.9098], ["O", 0.9234, 0.0032, 0.2346], ["O", 0.3686, 0.2948, 0.2784], ["O", 0.7912, 0.5934, 0.9544], ["O", 0.62, 0.9063, 0.6808]]}, "run_times": ["r²SCAN and HSE06 on the channel in our DFT code, 2 runs (3 to 12 atoms): 22 to 28 s each on 16 vCPUs (AMD EPYC, Intel Xeon).", "melt and quench of the film with PET-MAD, 16 runs (149 atoms): 845 to 3,243 s each on 4 vCPUs (AMD EPYC, Intel Xeon).", "relaxation of the sheet on the film with PET-MAD and D3, 16 runs (185 atoms): 452 to 925 s each on 4 vCPUs (AMD EPYC).", "r²SCAN+rVV10 relaxation of the stack in our DFT code, 16 runs (185 atoms): 41 to 260 s each on 16 vCPUs (AMD EPYC, Intel Xeon).", "melt, quench and vibrations of the glass with PET-MAD, on its energy's gradient, 6 runs (125 atoms): 4,056 to 4,345 s each on 4 vCPUs (AMD EPYC).", "r²SCAN relaxation of the glass in our DFT code, 6 runs (125 atoms): 143 to 353 s each on 16 vCPUs (AMD EPYC, Intel Xeon).", "levels of the glass in our DFT code, once with HSE06 and twice with dielectric-dependent PBE0, 6 runs (125 atoms): 136 to 232 s each on 16 vCPUs (AMD EPYC, Intel Xeon)."]}